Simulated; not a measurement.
{"formula": "Sr2Ca6RhPt", "space_group": "Fm-3m", "property": "optical response and colour of a metal", "method": {"name": "r²SCAN", "program": "dft", "known_error": "In our tests on 21 metals, its reflectance near 633 nm missed the measured one by 4 percentage points in the median, but by 19 to 28 in copper, TiN and AuAl₂, and in an earlier test by 38 in VN."}, "notes": ["The spectrum is that of independent particles, without local fields or spin–orbit coupling. The free electrons' damping isn't calculated, but taken as 0.1 eV. The transitions between bands are smeared by 0.1 eV, and their lifetimes, which would smooth peaks and dips, are left out.", "The remaining notes are on the crystal's structure and ground state.", "r²SCAN can give a metal moments that are too large, or that the real one lacks, and can choose the wrong order."], "caution": "Some of these results are doubtful; see the notes after them.", "values": {"unscreened_plasma_energy_of_free_electrons_eV": null, "reflectance_percent": null, "colour_CIELAB": null}, "structure": {"cell": {"a": 11.363}, "sites": [["Sr", "8c", 0.25, 0.25, 0.25], ["Ca", "24e", 0.2477, 0, 0], ["Rh", "4a", 0, 0, 0], ["Pt", "4b", 0.5, 0.5, 0.5]], "relaxed_in": "r²SCAN", "starting_structure": "a calculated one from the Alexandria database"}, "ground_state": {"method": "r²SCAN", "program": "dft", "energy_above_hull_meV_per_atom": 35, "magnetic_order": "ferromagnetic", "kind_of_order_is_decided_in_this_method": false}, "notes_on_the_results": {"notes": ["The DFT code's run for the spectrum lost most of the crystal's weak moments, so these figures aren't those of its magnetic state. They aren't given as values.", "The free electrons' plasma energy is 3.35 eV. With the transitions between bands, the lowest plasmon lies at 4.66 eV, where the mean ε₁ rises through zero and ε₂, with the free electrons' part, is 1.9.", "The transitions between bands give a mean ε₂ of 28 at 0.5 eV, 34 at 1 eV, 9.2 at 2 eV, 3.8 at 3 eV and 2.4 at 5 eV. Up to 8 eV, it has local peaks of 41 at 0.8 eV, 2.5 at 4.9 eV and 2.7 at 6.1 eV. It is already over 1 at 0.3 eV, the lowest energy that is looked at, so no onset is given. It is over 1 at the plasmon, so no clear window, in which it would stay under 1, opens there.", "At 633 nm (1.96 eV) the mean ε is −6.2 + 9.9i, so that −ε₁/ε₂ is 0.63, and a flat surface reflects 59%, as a mean over polarisations.", "It reflects 52% at 450 nm, 57% at 550 nm and 58% at 650 nm. In daylight that is a lightness L* of 80, with a* = 0 (red is positive and green negative) and b* = 5 (yellow is positive and blue negative), for a chroma of 5.", "An opaque piece absorbs 39% of sunlight (AM1.5G), and a free film 10 nm thick would pass 47% of daylight.", "A sphere of it in water, far smaller than the wavelength, has a cross-section for absorption, in μm² for each μm³, of 45 from 400 to 700 nm and 8.3 from 700 to 1350 nm, as means over photon energy. Between 0.5 and 5 eV its most prominent peak is at 4.02 eV, where it is 122 and ε is −2.0 + 2.6i. The sphere's plasmon needs ε₁ near −3.5 and a small ε₂.", "From 800 to 2500 nm the transitions between bands give a mean ε₂ of 27. Within that range their ε₂ is 28 at 0.5 eV, 40 at 0.75 eV, 34 at 1 eV, 18 at 1.25 eV and 11 at 1.5 eV.", "The remaining notes are on the crystal's structure and ground state.", "The magnetic order is undecided, since a rougher run with opposed spins, which are slight within the atomic spheres, ended near or below parallel spins and wasn't followed up."]}, "run_times": {"this_property": ["r²SCAN single point with independent-particle optics (10 atoms, 6×6×6 k-mesh, 206 bands, k·p interpolation between the k-points, spin-polarised): 2.5 min on 4 vCPUs (AMD EPYC)."]}}